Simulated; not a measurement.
{"material": "amorphous SiO₂/largely crystalline HfO₂ with an oxide layer of 50% Ag and 50% Y, at 10.9×10¹⁴ cations/cm²", "family": "thinner and thicker dipole layers between amorphous silica and largely crystalline hafnia", "design": {"dopant": "Ag", "codopant": "Y", "share": 50, "cations": 12}, "added_cations_1e14_per_cm2": {"Ag": 5.44, "Y": 5.44}, "method": "Learned potentials made this structure. NEP89 quenched the two films, and PET-MAD relaxed them, and then, with every mass set to 25 u, melted the middle of the stack at 5000 K, held it at 3200 K for 4.5 ps, cooled it to 1400 K in 9 ps and then to 100 K, and relaxed it. r²SCAN at 500 eV (PAW, Γ point, dipole correction) then relaxed it for up to 12 steps, towards 0.12 eV/Å. Atoms tagged 0 stayed where the potentials put them, and those tagged 2 moved as one body. The undoped stacks' and crystalline oxides' values were calculated beforehand in the DFT code, with the same PAW files. A threshold shift is the vacuum step of a blank, which is the same stack with a layer of HfO₂, less this stack's. The blank's layer has as many cations as this one. What HSE06 adds to the blank is taken from a blank with eight. No cell was tested for whether bonds still join the silica to the hafnia.", "check_against_measurements": "At this dose the method failed its check. With La, Al and Y, mean shifts from the blank were 0.37 V off, where predicting no shift gives 0.29, though the three came out in the measured order. From the stack with no layer, which wasn't the check's zero, they were 0.20 V off. The measured values were interpolated or scaled from other doses, and the other elements and quantities are unchecked at this one. No measured shift was compared for Ag. Measured with Y alone, in other stacks: −0.14 V for 0.1 nm of its oxide, and −0.22 V for 0.7 nm (Zheng et al., IEEE Transactions on Electron Devices, 2022).", "limits": "There is no silicon channel, gate metal or fixed charge, and the layer was put at the interface by hand. The potentials have no explicit long-range electrostatics. PET-MAD's energies favour large dipoles more than r²SCAN's do, so it probably exaggerates differences between layers. The slab's free faces can set its gap. The melt's height is fixed by an assumed volume for each oxide, which the added thickness mostly repeats.", "note": "This is one small glass. Its step scatters from glass to glass by 0.6 to 1.2 V, depending on the layer, so only the mean of many is a prediction. A state's shares are as the DFT code divides it among the atoms, and another division would give other shares.", "zero_of_the_shifts": "The blank only adds HfO₂ to HfO₂, which should shift nothing, yet its vacuum step lies 0.41 ± 0.05 V from that of the stack with no layer, for an unknown cause. So the zero of these shifts is unsure by about that much, and those from the blank were mostly more negative than the measured ones.", "threshold_shift_of_all_cells_V": {"mean": -1.019, "standard_error": 0.088, "cells": 117, "mean_from_the_stack_with_no_layer": -0.579}, "r2SCAN": {"vacuum_step_hafnia_less_silica_eV": 0.157, "slab_gap_eV": 2.185, "highest_filled_state_shares": {"O": 0.95, "Si": 0.0, "Hf": 0.04, "Ag": 0.0, "Y": 0.0}, "lowest_empty_state_shares": {"O": 0.41, "Si": 0.02, "Hf": 0.03, "Ag": 0.53, "Y": 0.02}, "threshold_shift_V": -1.205, "largest_force_left_eV_per_angstrom": 0.218, "dopants": {"Ag": {"effective_coordination_number": 2.77, "oxygen_bond_angstrom": 2.282, "share_of_its_oxygens_on_Si": 0.57, "share_of_its_oxygens_on_Hf": 0.5}, "Y": {"effective_coordination_number": 4.88, "oxygen_bond_angstrom": 2.244, "share_of_its_oxygens_on_Si": 0.28, "share_of_its_oxygens_on_Hf": 0.72}}, "Si_O_Si_bridges": 43, "oxygens_on_one_Si": 10, "O_O_bonds": 0}, "structure_from_the_learned_potentials": {"cell_angstrom": [10.5, 10.5, 30.0], "elements": "O O Si O O Si O O O O Si Si O Si O O Si Si Si O Si O O O Si Si O O O O Si Si O O O O Si O O O O O Si O Si Si O Si O O O O Si O O O O O O O O Si O Si Si Si O O Si O O O O O Hf O O O O O O Hf Hf Hf Hf O Hf Hf O O O O O O O Hf O Hf O O O O O O Hf O Hf Hf O O Hf O Hf O O O O O Hf Hf Hf O O Hf O O O Hf O O O Hf Hf O O Hf O O O O Hf Hf O O O Ag Ag O O Ag O O O Y O Ag O Y Y O O O Y Ag O Y Ag Y", "tags": "100111001101111001110010100101000110100000010100001100010110011111110101211221212111122111112222212112211222112221221111111122221112212212112222111111111111111111111111", "positions_angstrom": [[10.111, 6.454, 11.124], [4.109, 6.675, 7.408], [1.584, 4.051, 7.931], [9.571, 7.228, 18.829], [7.695, 5.676, 10.862], [2.657, 4.902, 13.086], [2.352, 7.379, 5.655], [8.678, 5.124, 7.548], [3.299, 2.135, 9.997], [8.911, 3.343, 9.625], [1.629, 8.667, 6.375], [8.96, 5.577, 11.867], [8.832, 9.428, 12.204], [1.224, 9.095, 9.463], [5.757, 10.453, 12.815], [1.655, 8.47, 8.001], [7.398, 9.168, 8.464], [4.397, 9.902, 12.072], [9.02, 10.155, 10.817], [4.076, 5.66, 13.492], [3.836, 0.393, 6.233], [2.869, 3.189, 7.463], [4.29, 8.26, 12.252], [0.127, 3.354, 7.767], [4.967, 6.816, 12.629], [7.943, 5.652, 6.184], [7.91, 9.407, 5.364], [1.625, 8.014, 10.588], [6.96, 10.434, 7.544], [2.088, 10.438, 9.542], [5.672, 6.67, 7.828], [6.789, 10.482, 5.923], [5.194, 10.15, 5.683], [10.224, 9.632, 9.838], [3.068, 10.471, 12.761], [5.534, 3.272, 6.589], [0.896, 7.195, 11.783], [0.074, 8.82, 5.887], [6.182, 8.06, 8.523], [6.534, 6.389, 6.496], [7.602, 4.289, 5.312], [2.514, 9.981, 5.981], [3.943, 3.288, 6.234], [9.024, 1.282, 11.108], [9.007, 8.393, 6.09], [6.343, 0.397, 14.294], [3.984, 0.674, 7.838], [2.973, 6.073, 6.402], [8.116, 2.613, 7.215], [3.692, 1.853, 5.479], [1.852, 6.031, 12.308], [1.878, 4.31, 9.518], [9.042, 3.619, 8.062], [3.614, 4.779, 5.579], [7.008, 1.477, 5.279], [5.2, 6.091, 11.211], [8.846, 6.849, 5.537], [0.605, 8.135, 13.078], [7.47, 1.592, 14.138], [8.65, 8.45, 7.688], [5.913, 5.393, 8.796], [3.511, 0.643, 9.425], [0.773, 2.502, 10.92], [9.684, 2.762, 10.944], [2.234, 3.175, 10.629], [6.227, 5.136, 10.396], [9.346, 3.945, 12.032], [6.058, 3.577, 10.74], [7.038, 2.917, 6.049], [7.686, 9.852, 9.888], [1.665, 5.462, 7.153], [2.91, 3.732, 11.981], [0.478, 5.985, 24.715], [9.51, 2.59, 20.9], [0.882, 6.452, 17.997], [8.119, 7.726, 22.706], [5.398, 0.731, 22.901], [0.665, 0.736, 19.13], [8.163, 2.474, 24.661], [4.097, 9.732, 20.995], [0.473, 2.485, 24.72], [3.111, 8.575, 17.094], [3.229, 7.834, 20.533], [0.315, 0.022, 17.136], [8.211, 5.958, 17.817], [0.471, 9.488, 24.721], [6.871, 4.226, 24.288], [10.323, 7.647, 20.63], [9.468, 9.377, 21.104], [1.523, 6.601, 20.008], [1.097, 8.526, 17.54], [9.446, 5.886, 21.134], [8.119, 4.224, 22.703], [8.163, 9.471, 24.667], [5.398, 4.231, 22.898], [1.621, 7.736, 24.292], [0.148, 0.733, 22.904], [4.108, 1.1, 16.915], [2.868, 7.742, 22.705], [1.499, 4.292, 18.545], [2.314, 5.955, 16.71], [8.118, 0.723, 22.708], [5.398, 7.734, 22.9], [4.885, 9.572, 17.047], [1.743, 4.035, 16.369], [0.146, 7.736, 22.905], [4.283, 2.482, 23.187], [6.869, 7.726, 24.291], [3.522, 8.067, 15.249], [10.045, 5.558, 16.815], [1.619, 0.736, 24.295], [8.168, 5.97, 24.661], [9.534, 2.48, 23.19], [9.105, 3.994, 18.777], [5.722, 2.479, 24.715], [2.914, 9.487, 24.666], [4.194, 2.408, 21.04], [2.4, 10.498, 16.386], [8.051, 4.151, 20.528], [2.289, 0.561, 20.56], [0.248, 2.789, 19.111], [6.918, 2.414, 20.345], [0.404, 2.312, 16.906], [5.392, 1.1, 19.99], [2.869, 4.234, 22.702], [2.919, 5.986, 24.656], [2.916, 2.489, 24.664], [9.536, 5.98, 23.189], [1.577, 9.116, 20.588], [8.957, 0.267, 17.859], [4.051, 6.054, 21.088], [9.532, 9.483, 23.193], [6.868, 0.726, 24.292], [6.747, 10.15, 19.734], [5.725, 5.98, 24.712], [4.286, 5.983, 23.184], [1.616, 2.539, 20.594], [0.148, 4.231, 22.904], [6.711, 5.317, 16.421], [3.516, 0.817, 18.942], [1.624, 4.233, 24.29], [4.282, 9.483, 23.191], [5.721, 9.479, 24.719], [2.869, 0.74, 22.709], [6.193, 7.09, 13.636], [5.032, 3.518, 14.766], [6.755, 2.779, 12.553], [7.094, 5.453, 19.376], [10.418, 9.82, 15.248], [7.742, 4.728, 14.584], [1.964, 4.264, 14.385], [7.445, 7.72, 17.039], [8.822, 6.224, 13.337], [1.996, 9.397, 14.233], [3.379, 2.974, 16.591], [6.48, 3.394, 17.288], [3.779, 7.624, 18.653], [5.743, 7.381, 15.675], [8.587, 0.631, 20.326], [4.543, 10.374, 10.463], [5.107, 1.078, 15.133], [7.022, 9.601, 15.049], [2.975, 4.24, 20.48], [6.466, 1.68, 9.615], [5.835, 1.488, 17.962], [7.037, 9.809, 17.575], [8.955, 2.19, 15.674], [9.006, 8.472, 14.012]]}, "structure_after_r2SCAN": {"cell_angstrom": [10.5, 10.5, 30.0], "elements": "O O Si O O Si O O O O Si Si O Si O O Si Si Si O Si O O O Si Si O O O O Si Si O O O O Si O O O O O Si O Si Si O Si O O O O Si O O O O O O O O Si O Si Si Si O O Si O O O O O Hf O O O O O O Hf Hf Hf Hf O Hf Hf O O O O O O O Hf O Hf O O O O O O Hf O Hf Hf O O Hf O Hf O O O O O Hf Hf Hf O O Hf O O O Hf O O O Hf Hf O O Hf O O O O Hf Hf O O O Ag Ag O O Ag O O O Y O Ag O Y Y O O O Y Ag O Y Ag Y", "tags": "100111001101111001110010100101000110100000010100001100010110011111110101211221212111122111112222212112211222112221221111111122221112212212112222111111111111111111111111", "positions_angstrom": [[10.233, 6.173, 10.995], [4.109, 6.675, 7.408], [1.584, 4.051, 7.931], [9.342, 6.889, 18.474], [7.795, 5.537, 10.674], [2.754, 4.836, 13.029], [2.352, 7.379, 5.655], [8.678, 5.124, 7.548], [3.327, 2.085, 9.964], [8.956, 3.226, 9.61], [1.629, 8.667, 6.375], [8.998, 5.433, 11.744], [8.673, 9.321, 12.143], [1.227, 9.046, 9.471], [5.756, 10.365, 12.674], [1.655, 8.47, 8.001], [7.398, 9.168, 8.464], [4.376, 9.81, 11.998], [9.02, 10.079, 10.823], [4.15, 5.608, 13.525], [3.836, 0.393, 6.233], [2.869, 3.189, 7.463], [4.306, 8.172, 12.181], [0.127, 3.354, 7.767], [5.033, 6.798, 12.662], [7.943, 5.652, 6.184], [7.91, 9.407, 5.364], [1.655, 7.916, 10.531], [6.96, 10.434, 7.544], [2.047, 10.421, 9.545], [5.672, 6.67, 7.828], [6.789, 10.482, 5.923], [5.194, 10.15, 5.683], [10.215, 9.511, 9.865], [3.023, 10.354, 12.645], [5.534, 3.272, 6.589], [0.909, 7.048, 11.69], [0.074, 8.82, 5.887], [6.182, 8.06, 8.523], [6.534, 6.389, 6.496], [7.602, 4.289, 5.312], [2.514, 9.981, 5.981], [3.943, 3.288, 6.234], [9.159, 1.18, 11.139], [9.007, 8.393, 6.09], [6.353, 0.36, 14.126], [3.984, 0.674, 7.838], [2.973, 6.073, 6.402], [8.116, 2.613, 7.215], [3.692, 1.853, 5.479], [1.969, 6.019, 12.31], [1.908, 4.302, 9.506], [9.042, 3.619, 8.062], [3.614, 4.779, 5.579], [7.008, 1.477, 5.279], [5.374, 6.053, 11.288], [8.846, 6.849, 5.537], [0.425, 7.989, 12.898], [7.421, 1.598, 13.938], [8.65, 8.45, 7.688], [5.913, 5.393, 8.796], [3.49, 0.588, 9.407], [0.854, 2.498, 10.941], [9.751, 2.67, 10.929], [2.306, 3.162, 10.593], [6.269, 5.089, 10.357], [9.343, 3.816, 12.022], [6.009, 3.538, 10.631], [7.038, 2.917, 6.049], [7.692, 9.898, 9.855], [1.665, 5.462, 7.153], [3.086, 3.759, 11.863], [0.3, 5.607, 24.324], [9.315, 2.249, 20.534], [0.668, 6.156, 17.577], [7.94, 7.349, 22.315], [5.22, 0.353, 22.51], [0.428, 0.4, 18.866], [7.984, 2.097, 24.27], [3.96, 9.353, 20.629], [0.295, 2.108, 24.329], [2.931, 8.467, 16.869], [3.084, 7.462, 20.139], [0.119, -0.278, 16.879], [7.976, 5.618, 17.554], [0.293, 9.11, 24.33], [6.692, 3.848, 23.897], [10.163, 7.276, 20.266], [9.317, 8.998, 20.717], [1.37, 6.315, 19.546], [0.896, 8.24, 17.233], [9.304, 5.498, 20.738], [7.94, 3.846, 22.312], [7.984, 9.094, 24.276], [5.219, 3.853, 22.507], [1.442, 7.359, 23.901], [-0.03, 0.355, 22.513], [3.998, 0.846, 16.642], [2.69, 7.364, 22.314], [1.224, 3.992, 18.226], [2.161, 5.571, 16.43], [7.94, 0.345, 22.317], [5.219, 7.356, 22.509], [4.728, 9.339, 16.621], [1.649, 3.664, 16.124], [-0.032, 7.358, 22.514], [4.104, 2.104, 22.796], [6.691, 7.349, 23.9], [3.146, 7.803, 15.077], [9.772, 5.278, 16.424], [1.44, 0.358, 23.904], [7.989, 5.593, 24.27], [9.355, 2.102, 22.799], [8.825, 3.615, 18.387], [5.543, 2.101, 24.324], [2.736, 9.11, 24.275], [3.983, 2.006, 20.651], [2.207, 10.329, 16.105], [7.807, 3.75, 20.206], [2.09, 0.211, 20.224], [0.026, 2.46, 18.806], [6.723, 2.007, 20.049], [0.267, 1.981, 16.623], [5.204, 0.614, 19.741], [2.691, 3.856, 22.311], [2.741, 5.608, 24.265], [2.738, 2.111, 24.273], [9.357, 5.602, 22.798], [1.436, 8.764, 20.225], [8.751, -0.061, 17.567], [3.858, 5.678, 20.686], [9.353, 9.105, 22.802], [6.689, 0.348, 23.902], [6.596, 9.715, 19.429], [5.547, 5.602, 24.321], [4.108, 5.605, 22.793], [1.43, 2.202, 20.228], [-0.031, 3.853, 22.513], [6.487, 4.803, 16.139], [3.321, 0.344, 18.602], [1.445, 3.856, 23.899], [4.103, 9.105, 22.8], [5.542, 9.101, 24.328], [2.69, 0.362, 22.318], [6.148, 7.124, 13.773], [5.238, 3.338, 14.867], [6.692, 2.849, 12.46], [6.852, 5.093, 19.092], [10.226, 9.613, 15.005], [8.206, 4.534, 14.627], [1.988, 4.032, 14.173], [7.041, 7.282, 16.773], [8.747, 6.123, 13.164], [1.808, 9.247, 14.012], [3.306, 2.74, 16.482], [6.804, 2.822, 17.238], [3.726, 7.317, 18.243], [5.269, 6.614, 15.687], [8.419, 0.243, 19.956], [4.522, 10.27, 10.385], [5.067, 1.006, 14.917], [7.134, 9.691, 14.918], [2.809, 3.859, 20.089], [6.468, 1.545, 9.788], [5.659, 1.057, 17.757], [6.836, 9.429, 17.232], [8.991, 1.882, 15.34], [8.72, 8.284, 13.917]]}, "run_times": ["melt and quench of 2 cells with the learned potential PET-MAD, 64 runs (168 atoms): 2,908 to 5,626 s each on 4 vCPUs (AMD EPYC, Intel Xeon).", "r²SCAN relaxation, 120 runs (168 atoms): 112 to 866 s each on 16 vCPUs (AMD EPYC, Intel Xeon).", "HSE06 single point, 4 runs (168 atoms): 666 to 1,757 s each on 16 vCPUs (AMD EPYC, Intel Xeon)."]}